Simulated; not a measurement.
{"formula": "Fe2Ni5Ir", "space_group": "Pbam", "property": "orbital make-up of the electronic states", "method": {"name": "r²SCAN, with Löwdin's projections of the states", "program": "our DFT code", "known_error": "In our tests on 61 crystals, our DFT code and VASP agreed within 0.05 eV on a centre and 1 point on a share nine times in ten, but another choice of orbitals often changes a share by 10 to 60% of itself, and typically moves a centre by 0.1 eV, or by 0.3 for an early metal's d and 0.7 for a metal's p."}, "notes": ["Our DFT code projects the states on free atoms' orbitals, made orthogonal by Löwdin's method, and our own script averages over energy, so counts and shares are approximate.", "A shell's centre is the mean energy of the middle 80% of its filled states, over all its element's atoms, and its marks are the means around their 10% and 90% points. Its count includes its share of the bonds, so a formally empty shell has one too.", "Energies are from the Fermi level, and states are counted down to −12 eV. A shell may have gaps between its marks, so its centre is a mean and needn't be a level. Weight in a distant band can pull a mark far out, and the centre too.", "Densities of states are of both spins, and are converged to about 5%, except beside narrow peaks and in dips. Those at the Fermi level are averaged over about 0.1 eV, so beside a steep edge they take in its tail.", "The rest of the states lies in shells that aren't named, such as most elements' outer s, or in no orbital, as between the atoms. Most metals' empty p shells aren't projected on, so their neighbours' counts and shares take in part of that weight.", "These states are calculated without spin–orbit coupling, which would split Ir 5d.", "The remaining notes are on the crystal's structure and ground state.", "r²SCAN puts the magnetic metals Cr, Fe and Co too low in energy beside many of their compounds, so one that has been made can seem unstable, most of all where that element is among its competing phases.", "r²SCAN can give a metal moments that are too large, or that the real one lacks, and can choose the wrong order."], "values": {"filled_shells": {"Fe 3d": {"electrons_per_atom": 6.5, "centre_eV": -3.73, "lower_mark_eV": -5.6, "upper_mark_eV": -1.3}, "Ni 3d": {"electrons_per_atom": 8.8, "centre_eV": -2.41, "lower_mark_eV": -4.4, "upper_mark_eV": -1.0}, "Ir 5d": {"electrons_per_atom": 8.2, "centre_eV": -3.38, "lower_mark_eV": -5.7, "upper_mark_eV": -0.8}}, "states_at_the_fermi_level_per_eV_per_atom": 0.44, "mean_states_per_eV_per_atom_in_ranges_from_the_fermi_level": {"−1.5 to 0 eV": 1.23, "−0.3 to 0 eV": 0.4, "0 to 0.3 eV": 0.62, "0 to 1.5 eV": 0.92}, "shares_at_the_fermi_level_percent": {"Ni 3d": 59, "Fe 3d": 13, "Ir 5d": 11, "the rest": 17}, "states_at_the_fermi_level_per_eV_per_atom_of_its_element": {"Fe 3d": 0.23, "Ni 3d": 0.41, "Ir 5d": 0.39}}, "structure": {"cell": {"a": 5.079, "b": 10.142, "c": 3.555}, "sites": [["Fe", "4g", 0.2467, 0.1284, 0], ["Ni", "2b", 0, 0, 0.5], ["Ni", "4g", 0.2407, 0.8719, 0], ["Ni", "4h", 0.0066, 0.2484, 0.5], ["Ir", "2d", 0, 0.5, 0.5]], "relaxed_in": "r²SCAN", "starting_structure": "a calculated one from the Alexandria database"}, "ground_state": {"method": "r²SCAN", "program": "our DFT code", "energy_above_hull_meV_per_atom": 1, "magnetic_order": "ferromagnetic"}, "notes_on_the_results": {"notes": ["Within 1.5 eV of the Fermi level the density of states, per eV and atom and averaged over about 0.1 eV, is highest (2.68) at the lower end of that range. Within 1.5 eV of the Fermi level it is lowest (0.39) at −0.10 eV."]}, "run_times": {"this_property": ["Our DFT code, r²SCAN single point with density of states (16 atoms, 280 k-points, 1,729-point k-mesh for the density of states, spin-polarised): 4.5 min on 16 vCPUs (Intel Xeon)."]}}